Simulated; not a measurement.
{"material": "C2/c Nb₂O₅(100) on P4₂/mnm MoO₂(101)", "what": "A dielectric film's permittivity, and the inverse capacitance of its ideal interface, calculated in r²SCAN+rVV10", "check_against_measurements": "The interface capacitance from this method failed its check against measurements, so it is only an ideal, abrupt interface's and shouldn't be taken for a real device's. On six measured capacitors it did worse than guessing, being about 60 m²/F too low for two of amorphous Al₂O₃, for which sapphire stood in, and from 7 too low to 9 too high for the others. The permittivities were far better than guessing, but also missed the bars that were set beforehand: the static one through a few crystals with soft modes, and the electronic one narrowly.", "cell": {"method": "Both lattices are from r²SCAN+rVV10 in VASP, and the electrode is strained to fit the film. This is the pair's smallest fit, whose faces needn't be those that would grow. The learned potential PET-MAD, with D3's dispersion, relaxed 32 placings and chose the endings and how the two lie. r²SCAN+rVV10 in our DFT code then relaxed the stack to 0.01 eV/Å, within any symmetry that it nearly had, and with the electrode's last 3 Å held where that potential left it. The DFT runs have no spin. It wasn't searched for unstable modes, and nothing tests whether the two would react.", "film": {"bulk_lattice_lengths_A": [12.77, 4.868, 5.545], "atoms": 56, "thickness_between_outer_atoms_A": 23.6, "plane_at_the_interface_before_relaxing": "2 O"}, "electrode": {"bulk_lattice_lengths_A": [4.912, 4.912, 2.706], "atoms": 30, "thickness_between_outer_atoms_A": 11.0, "plane_at_the_interface_before_relaxing": "2 O", "strain_in_the_plane": "−0.9% and −1.1%"}, "shortest_distance_across": "2.05 Å, from the electrode's Mo to the film's O"}, "definitions": "The permittivity is along the film's normal. For a film of thickness t, 1/C per area is t/(ε ε₀) plus this one interface's inverse capacitance, and a capacitor's other interface adds its own. t counts from where the film would begin if all its atoms had the density of its middle, and each Å by which that plane is moved into the film adds 11.29/ε m²/F. A negative value only means that the film acts thinner than t. The added oxide thickness is the same quantity in Å of SiO₂. The electrode's imperfect screening is included. A small part of that, the Fermi level's rise within its bands, was worked out from its levels outside the program. Here t counts from 0.56 Å above the electrode's highest atom. Our DFT code's own output counts t from the input's dielectric_boundary, midway between the two sides, and lacks that small part, so it prints another value.", "with_relaxed_ions": {"method": "r²SCAN+rVV10, on 6×5 k-points with 0.15 eV of Gaussian smearing. A charged sheet over the film draws in 3×10¹² electrons per cm², and the values come from a straight line through the potential's change in the film. The ions relax in its field, at 0 K, with the film free along its normal and in shear but clamped in its plane. Constant forces cancel those that the first relaxation left.", "program": "Our DFT code (PAW, 500 eV)", "known_error": "The permittivity was a median of 4% from measurements at room temperature, on 39 crystals, but four of the five measured above 30 came out 18 to 110% too high. The inverse capacitance failed its check, and in trials on about 40 stacks a thicker film, a tighter relaxation or an electrode's finer k-mesh moved it by up to 0.8 m²/F, but for one that then fell into another structure.", "warnings": ["Some of these results are doubtful; see the notes after them."], "errors_from_the_lines_bend_and_any_leak_alone": {"permittivity": 5.0, "inverse_capacitance_m2_per_F": 0.4}, "static_permittivity": 39.5, "inverse_interface_capacitance_m2_per_F": 0.8, "added_oxide_thickness_A": 0.3, "notes_on_the_results": {"warnings": ["The gate stack's results may be inaccurate because the permittivity varies by 11.7% near the middle of the film. Use a thicker film of one material.", "So high a permittivity rests on a soft mode, and is very sensitive to the lattice and the temperature."]}}, "with_frozen_ions": {"method": "r²SCAN+rVV10, on 6×5 k-points with 0.15 eV of Gaussian smearing. A charged sheet over the film draws in 3×10¹² electrons per cm², and the values come from a straight line through the potential's change in the film. The ions are frozen.", "program": "Our DFT code (PAW, 500 eV)", "known_error": "The permittivity was 5% too high on average, against 36 measured crystals. This inverse capacitance wasn't compared with measurements. A k-mesh twice as fine moved it by up to 0.3 m²/F on ten electrodes. VASP repeated it within 0.5 on five of the six stacks that had a value in both codes.", "warnings": ["Some of these results are doubtful; see the notes after them."], "errors_from_the_lines_bend_and_any_leak_alone": {"permittivity": 0.04, "inverse_capacitance_m2_per_F": 0.2}, "electronic_permittivity": 5.81, "inverse_interface_capacitance_m2_per_F": -0.4, "added_oxide_thickness_A": -0.1, "notes_on_the_results": {"warnings": ["The gate stack's results may be far off because 0.9% of the carriers leaked into the film. Try fewer carriers or a smaller smearing width. If the film atoms closest to the channel are conducting, move dielectric_boundary past them."]}}, "bulk_crystal": {"method": "The dielectric response of the film's bulk crystal in r²SCAN+rVV10, along the film's normal, at 0 K and in a fixed cell", "program": "our DFT code", "known_error": "Against measurements, the electronic value was 5% too high on average (41 crystals). The static one was a median of 5% off (43), but up to 60% too high where a mode is soft, and over three times too high in rutile.", "pressure_at_this_lattice_GPa": 0.1, "static_permittivity": 39.3, "electronic_permittivity": 5.78}, "structure": {"about": "As relaxed above. The first 56 atoms are the film's.", "cell_in_the_plane_A": [[4.868, 0.0], [0.0, 5.545]], "symbols": "O O Nb Nb O O O O O O Nb Nb O O O O Nb Nb O O O O O O Nb Nb O O O O Nb Nb O O O O O O Nb Nb O O O O Nb Nb O O O O O O Nb Nb O O O O Mo Mo O O O O Mo Mo O O O O Mo Mo O O O O Mo Mo O O O O Mo Mo O O", "positions_A": "2.60 3.36 41.71; 2.26 0.59 41.71; 3.51 1.73 40.91; 1.35 4.50 40.91; 4.75 0.32 40.89; 0.11 3.10 40.89; 1.93 4.62 39.12; 2.93 1.85 39.12; 0.27 0.98 37.79; 4.59 3.75 37.79; 1.25 5.06 37.39; 3.61 2.29 37.39; 2.08 3.19 36.58; 2.78 0.42 36.58; 0.35 4.90 35.49; 4.52 2.13 35.49; 1.18 3.02 34.67; 3.69 0.25 34.67; 2.16 1.56 34.28; 2.71 4.33 34.28; 4.38 0.72 32.95; 0.48 3.49 32.95; 2.71 2.65 31.61; 2.16 5.42 31.61; 3.69 1.19 31.23; 1.17 3.96 31.23; 4.52 4.85 30.41; 0.35 2.08 30.41; 2.78 1.02 29.32; 2.08 3.79 29.32; 3.61 4.68 28.51; 1.26 1.91 28.51; 4.59 3.22 28.12; 0.28 0.45 28.12; 1.95 2.38 26.78; 2.92 5.15 26.78; 0.28 4.31 25.45; 4.59 1.54 25.45; 1.26 2.85 25.06; 3.61 0.08 25.06; 2.08 0.97 24.25; 2.78 3.74 24.25; 0.35 2.68 23.16; 4.52 -0.09 23.16; 1.17 0.80 22.34; 3.69 3.57 22.34; 2.16 4.88 21.95; 2.71 2.11 21.95; 4.38 4.04 20.62; 0.48 1.27 20.62; 2.70 0.41 19.28; 2.17 3.18 19.28; 3.68 4.50 18.90; 1.18 1.72 18.90; 4.55 2.63 18.06; 0.31 5.40 18.06; 0.10 3.89 6.00; 4.77 1.12 6.00; 3.80 2.67 6.76; 1.06 5.44 6.76; 2.32 1.40 7.25; 2.55 4.17 7.25; 0.13 5.05 8.37; 4.74 2.28 8.37; 3.59 3.81 8.95; 1.28 1.04 8.95; 2.17 2.69 9.71; 2.70 5.46 9.71; 0.28 1.07 10.75; 4.58 3.85 10.75; 3.66 5.50 11.53; 1.21 2.73 11.53; 2.21 4.29 12.08; 2.65 1.51 12.08; 0.22 2.60 13.22; 4.64 5.37 13.22; 3.67 1.50 14.04; 1.19 4.27 14.04; 2.25 0.30 14.57; 2.62 3.07 14.57; 0.19 3.81 15.66; 4.67 1.04 15.66; 3.60 2.63 16.24; 1.26 5.40 16.24; 2.11 1.54 16.98; 2.75 4.31 16.98"}, "run_times": ["structure search with the learned potential PET-MAD and D3 (86 atoms): 172 s on 16 vCPUs (AMD EPYC).", "r²SCAN+rVV10 relaxation of the stack in our DFT code (86 atoms): 204 s on 16 vCPUs (AMD EPYC).", "r²SCAN+rVV10 gating of the stack with frozen ions in our DFT code (86 atoms): 247 s on 16 vCPUs (AMD EPYC).", "r²SCAN+rVV10 gating of the stack with relaxed ions in our DFT code (86 atoms): 1,239 s on 16 vCPUs (AMD EPYC).", "r²SCAN+rVV10 dielectric response of the bulk crystal in our DFT code (14 atoms): 146 s on 16 vCPUs (AMD EPYC)."]}